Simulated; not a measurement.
{"formula": "ScPd7", "space_group": "Fm-3m", "property": "orbital make-up of the electronic states", "method": {"name": "r²SCAN, with Löwdin's projections of the states", "program": "our DFT code", "known_error": "In our tests on 61 crystals, our DFT code and VASP agreed within 0.05 eV on a centre and 1 point on a share nine times in ten, but another choice of orbitals often changes a share by 10 to 60% of itself, and typically moves a centre by 0.1 eV, or by 0.3 for an early metal's d and 0.7 for a metal's p."}, "notes": ["Our DFT code projects the states on free atoms' orbitals, made orthogonal by Löwdin's method, and our own script averages over energy, so counts and shares are approximate.", "A shell's centre is the mean energy of the middle 80% of its filled states, over all its element's atoms, and its marks are the means around their 10% and 90% points. Its count includes its share of the bonds, so a formally empty shell has one too.", "Energies are from the Fermi level, and states are counted down to −12 eV, or −17 for Sc 3d. A shell may have gaps between its marks, so its centre is a mean and needn't be a level. Weight in a distant band can pull a mark far out, and the centre too.", "Densities of states are of both spins, and are converged to about 5%, except beside narrow peaks and in dips. Those at the Fermi level are averaged over about 0.1 eV, so beside a steep edge they take in its tail.", "The rest of the states lies in shells that aren't named, such as most elements' outer s, or in no orbital, as between the atoms. Most metals' empty p shells aren't projected on, so their neighbours' counts and shares take in part of that weight.", "The d shell of Sc is wide enough to take in part of the neighbours' states, so its weight in the filled states and at the Fermi level can be too high."], "structure": {"cell": {"a": 7.875}, "sites": [["Sc", "4a", 0, 0, 0], ["Pd", "4b", 0.5, 0.5, 0.5], ["Pd", "24d", 0, 0.25, 0.25]], "relaxed_in": "r²SCAN", "starting_structure": "a calculated one from the Open Quantum Materials Database"}, "values": {"filled_shells": {"Sc 3d": {"electrons_per_atom": 1.6, "centre_eV": -2.98, "lower_mark_eV": -4.7, "upper_mark_eV": -1.1}, "Pd 4d": {"electrons_per_atom": 9.3, "centre_eV": -2.63, "lower_mark_eV": -4.5, "upper_mark_eV": -0.6}}, "states_at_the_fermi_level_per_eV_per_atom": 0.89, "mean_states_per_eV_per_atom_in_ranges_from_the_fermi_level": {"−1.5 to 0 eV": 1.43, "−0.3 to 0 eV": 1.56, "0 to 0.3 eV": 0.51, "0 to 1.5 eV": 0.38}, "shares_at_the_fermi_level_percent": {"Pd 4d": 90, "Sc 3d": 2, "the rest": 8}, "states_at_the_fermi_level_per_eV_per_atom_of_its_element": {"Sc 3d": 0.11, "Pd 4d": 0.92}}, "ground_state": {"method": "r²SCAN", "program": "our DFT code", "energy_above_hull_meV_per_atom": 12, "magnetic_order": "none"}, "notes_on_the_results": {"notes": ["Within 1.5 eV of the Fermi level the density of states, per eV and atom and averaged over about 0.1 eV, is highest (1.75) at −0.25 eV. Within 1.5 eV of the Fermi level it is lowest (0.13) at the upper end of that range."]}, "run_times": {"this_property": ["Our DFT code, r²SCAN single point with density of states (8 atoms, 8×8×8 k-mesh, 15×15×15 k-mesh for the density of states): 24 s on 4 vCPUs (AMD EPYC)."]}}